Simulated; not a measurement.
{"formula": "CaSc2Zn9", "space_group": "R-3m", "property": "plasma frequency and Fermi velocity", "method": {"name": "r²SCAN", "program": "The DFT code and BoltzTraP2 26.3.1", "known_error": "In our tests on 28 metals, its plasma frequencies missed the measured ones by 13% in the median and were mostly too high, most of all in the magnets Fe and FeSn, at 1.7 and 2.6 times the measured."}, "notes": ["BoltzTraP2 interpolated the bands from 2128 irreducible k-points. The sums over the Fermi surface are at 300 K, without spin–orbit coupling. The plasma frequency is Drude's, unscreened. All electrons are taken to have one mean free path λ, which isn't calculated. Correlations that make electrons heavier are left out."], "values": {"plasma_frequency_eV": 4.55, "rms_fermi_velocity_1e5_m_per_s": 5.11, "resistivity_times_mean_free_path_1e-16_ohm_m2": 13.0, "lowest_plasma_frequency_eV": 4.21, "highest_plasma_frequency_eV": 4.71, "resistivity_times_mean_free_path_along_best_axis_1e-16_ohm_m2": 11.9, "resistivity_times_mean_free_path_along_worst_axis_1e-16_ohm_m2": 16.2}, "structure": {"cell": {"a": 5.276, "c": 24.994}, "sites": [["Ca", "3a", 0, 0, 0], ["Sc", "6c", 0, 0, 0.1455], ["Zn", "3b", 0, 0, 0.5], ["Zn", "6c", 0, 0, 0.3351], ["Zn", "18h", 0.1629, 0.8371, 0.2484]], "relaxed_in": "r²SCAN", "starting_structure": "a calculated one from the Alexandria database"}, "ground_state": {"method": "r²SCAN", "program": "dft", "energy_above_hull_meV_per_atom": 0, "magnetic_order": "none"}, "notes_on_the_results": {"notes": ["The plasma frequency is 4.71 eV in the ab plane and 4.21 along c, with a root mean square of 4.55. On their own k-mesh, these sums have 0.51 states per eV and atom at the Fermi level.", "The resistivity times λ is 11.9 × 10⁻¹⁶ Ω m² in the ab plane and 16.2 along c, with a harmonic mean of 13.0."]}, "run_times": {"this_property": ["r²SCAN single point with band energies (12 atoms, 256 k-points, bands at 48 k-points): 19 s on 4 vCPUs (AMD EPYC).", "r²SCAN single point with band energies, 8 runs (12 atoms, 256 k-points): from 10 s (bands at 132 k-points) to 53 s (bands at 2,128 k-points) on 16 vCPUs (AMD EPYC), summing to 2.7 min.", "BoltzTraP2, band interpolation and Boltzmann transport, 5 runs (12 atoms, 8 bands): from 6 s (48 irreducible k-points) to 22 s (2,128 irreducible k-points) on 4 vCPUs (AMD EPYC), summing to 50 s.", "Together these used 48 vCPU-minutes."]}}